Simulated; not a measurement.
{"formula": "ZnAu2(CN)8·8H2O", "space_group": "P-1", "property": "band gap", "method": {"name": "HSE06, without phonons or spin–orbit coupling, but for the values that name the coupling", "program": "dft", "known_error": "In our tests on crystals other than halides to which it gave 4 to 6 eV, HSE06 missed 14 measured band gaps by 0.4 eV on average, nearly always too narrow, and 28 edges of absorption by as much, either way."}, "notes": ["The change that spin–orbit coupling makes to the gap is from HSE06 made self-consistent with it.", "Coordinates of k are in the reciprocal axes of the conventional cell."], "values": {"band_gap_eV": 5.55, "gap_type": "indirect, but nearly direct", "valence_top_at": "zone-boundary point k = (−0.5, 0.5, 0.5)", "conduction_bottom_at": "zone-boundary point k = (0.5, 0, 0)", "least_direct_gap_eV": 5.56, "least_direct_gap_at": "zone-boundary point k = (0.5, 0, −0.5)", "band_gap_with_spin_orbit_eV": 5.56, "least_direct_gap_with_spin_orbit_eV": 5.57}, "structure": {"cell": {"a": 6.369, "b": 8.289, "c": 10.159, "alpha": 93.61, "beta": 104.89, "gamma": 99.47}, "sites": [["Zn", "1a", 0, 0, 0], ["Au", "1f", 0.5, 0, 0.5], ["Au", "1g", 0, 0.5, 0.5], ["C", "2i", 0.01, 0.4241, 0.6832], ["C", "2i", 0.0966, 0.7309, 0.5893], ["C", "2i", 0.3233, 0.0063, 0.3081], ["C", "2i", 0.4531, 0.2246, 0.5519], ["O", "2i", 0.015, 0.2547, 0.0304], ["O", "2i", 0.2613, 0.0286, 0.9123], ["O", "2i", 0.3974, 0.4476, 0.163], ["O", "2i", 0.4153, 0.7034, 1.0026], ["N", "2i", 0.0214, 0.3826, 0.7906], ["N", "2i", 0.1523, 0.8645, 0.642], ["N", "2i", 0.2242, 0.0099, 0.1966], ["N", "2i", 0.4291, 0.3553, 0.5835], ["H", "2i", 0.0194, 0.3016, 0.9439], ["H", "2i", 0.1461, 0.3202, 0.0986], ["H", "2i", 0.2307, 0.995, 0.8148], ["H", "2i", 0.2672, 0.7299, 0.9751], ["H", "2i", 0.3834, 0.1249, 0.9384], ["H", "2i", 0.405, 0.6181, 0.065], ["H", "2i", 0.4701, 0.4932, 0.2575], ["H", "2i", 0.4975, 0.3906, 0.1259]], "relaxed_in": "r²SCAN+rVV10", "starting_structure": "a calculated one from the Materials Cloud three-dimensional crystals database, as copied in the data set Massive Atomic Diversity"}, "ground_state": {"method": "r²SCAN+rVV10", "program": "dft", "energy_above_hull_meV_per_atom": 298, "band_gap_eV": 3.97, "band_gap_with_spin_orbit_eV": 3.98, "magnetic_order": "none"}, "run_times": {"this_property": ["HSE06 single point with band energies, 2 runs (43 atoms, 12 k-points): 18 s (bands at 6 k-points) and 20 s (bands at 3 k-points) on 16 vCPUs (AMD EPYC).", "HSE06+SOC single point with band energies (43 atoms, 12 k-points, bands at 3 k-points): 1.9 min on 32 vCPUs (AMD EPYC).", "Together these used 70 vCPU-minutes."]}}